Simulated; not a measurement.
{"formula": "Rb2OsOCl5", "space_group": "I4mm", "property": "relaxed structure and formation energy", "method": {"name": "r²SCAN+rVV10", "program": "our DFT code"}, "notes": ["A learned potential took the relaxation's first steps, and DFT finished it. No distortion of lower symmetry was looked for, except any that an order of spins or orbitals brings, so the crystal may be unstable against one.", "The values with spin–orbit coupling rest on a further run, with no atom moved and the spins started along c. All the others leave it out. In our tests on six compounds, our DFT code and VASP differed by 0.01 eV per atom on average in the coupling's effect on the formation energy.", "The hull is built from a list of measured and predicted phases of these elements, in the same method. Most of those were relaxed by a learned potential and then loosely by DFT, which in a few left the potential's cell as it was.", "In our tests the cohesive energies of 22 transition metals missed by 0.4 eV per atom on average, and a compound carries its elements' errors in proportion.", "A label such as Cl1 counts that element's sites, in the structure's order.", "The formation energy is relative to bcc Rb, hcp Os, O₂ molecules and Cl₂ molecules.", "Our list of phases has no other structure of this formula, so none was compared.", "Its gap is called direct or indirect in the zone of the magnetic cell, which is twice as large as the crystal's primitive cell and folds its bands.", "Without a U, the gap in r²SCAN+rVV10 of a compound with moments on an open d shell can be several times too narrow.", "The magnetic orders were compared without spin–orbit coupling, which is strong on Os, and can change which is lowest.", "r²SCAN+rVV10 can choose the wrong magnetic order, or give one to a crystal that really has none."], "caution": "Some of these results are doubtful; see the notes after them.", "values": {"formation_energy_eV_per_atom": -1.492, "energy_above_hull_meV_per_atom": 40, "cohesive_energy_eV_per_atom": 3.68, "band_gap_eV": 0.36, "gap_is_direct": true, "least_direct_gap_eV": 0.36, "density_g_per_cm3": 3.99, "volume_Å3_per_atom": 25.62, "magnetic_order": "antiferromagnetic", "kind_of_order_is_decided_in_this_method": true, "net_moment_μB_per_formula_unit": 0.0, "formation_energy_with_spin_orbit_eV_per_atom": -1.503, "band_gap_with_spin_orbit_eV": 0.39, "dimensions_of_bonding": 3, "is_polar": true, "nearest_neighbours_Å": {"Os–O": 1.72, "Os–Cl": 2.36, "Rb–Cl": 3.41}, "neighbours": {"Rb": "10 Cl (4 at 3.41, 4 at 3.43 and 2 at 3.50 Å) and 2 O at 3.53 Å [RbCl₁₀O₂ cuboctahedron]", "Os": "1 O at 1.72 Å and 5 Cl (4 at 2.36 and 1 at 2.43 Å) [OsOCl₅ octahedron, uneven bonds, angles 86 to 94°]", "O": "1 Os at 1.72 Å and 4 Rb at 3.53 Å", "Cl1": "1 Os at 2.43 Å and 4 Rb at 3.50 Å", "Cl2": "1 Os at 2.36 Å and 4 Rb (2 at 3.41 and 2 at 3.43 Å)"}, "lowest_mixture_of_other_formulas": [{"formula": "Rb2OsCl6", "space_group": "I4/mmm", "share_of_atoms": 0.75, "formation_energy_eV_per_atom": -1.515, "structure_is_by_analogy": true}, {"formula": "OsO4", "space_group": "C2/c", "share_of_atoms": 0.139, "formation_energy_eV_per_atom": -1.022, "structure_is_from": "the Materials Project"}, {"formula": "RbCl", "space_group": "Pm-3m", "share_of_atoms": 0.111, "formation_energy_eV_per_atom": -2.282, "structure_is_from": "the Materials Project"}], "energy_above_that_mixture_meV_per_atom": 40}, "structure": {"cell": {"a": 6.994, "c": 9.43}, "sites": [["Rb", "4b", 0, 0.5, 0], ["Os", "2a", 0, 0, 0.235], ["O", "2a", 0, 0, 0.0522], ["Cl", "2a", 0, 0, 0.4922], ["Cl", "8c", 0.2385, 0.2385, 0.2512]], "relaxed_in": "r²SCAN+rVV10", "before_relaxation": {"source": "a calculated one from the Alexandria database", "space_group": "I4mm", "cell": {"a": 7.314, "c": 9.654}, "sites": [["Rb", "4b", 0, 0.5, 0], ["Os", "2a", 0, 0, 0.2371], ["O", "2a", 0, 0, 0.0559], ["Cl", "2a", 0, 0, 0.487], ["Cl", "8c", 0.2302, 0.2302, 0.2501]]}}, "notes_on_the_results": {"notes": ["The RbCl in the mixture lies 5 meV per atom below its usual form, which is in space group Fm-3m (COD 9009736).", "The pattern of the opposed spins is in doubt, since the order that was lowest in rougher runs seems to lack a change of structure by which the ground state gained.", "In its magnetic order, a distortion strains the crystal by up to 2.6% and shifts atoms by up to 0.07 Å, which is averaged out in the structure that is given.", "Spin–orbit coupling changes the gap by at most a third, and on average narrows the direct gaps by under a third of the least one, so the bands are taken not to be inverted by it."], "on_the_method": {"known_error": "On compounds with a large volume per atom in our tests, it missed measured formation enthalpies by 0.06 eV per atom and volumes by 1.7% on average. Its competing phases and elements may have used any of our builds. Put on one zero, their energies agreed within 0.13 meV per atom in nine of ten, but about one magnetic run in fifty ended in another state."}}, "run_times": {"relaxation_and_ground_state": ["The learned potential PET-MAD, first guess at the structure, which DFT may not use (9 atoms): 15 s on 4 vCPUs (AMD EPYC).", "Our DFT code, r²SCAN+rVV10 single point, 8 runs (9 atoms): from 11 s (72 k-points, spin-polarised, light settings) to 35 s (75 k-points, spin-polarised, light settings) on 4 vCPUs (Intel Xeon), summing to 3.1 min.", "Our DFT code, r²SCAN+rVV10 single point, 8 runs (spin-polarised): from 9 s (18 atoms, 48 k-points, light settings) to 44 s (18 atoms, 108 k-points) on 16 vCPUs (Intel Xeon), summing to 3.0 min.", "Our DFT code, r²SCAN+rVV10 relaxation, 3 runs (spin-polarised): from 17 s (9 atoms, 72 k-points, 7 steps) to 39 s (9 atoms, 192 k-points, 6 steps) on 16 vCPUs (Intel Xeon), summing to 78 s.", "Our DFT code, r²SCAN+rVV10 single point (18 atoms, 36 k-points, spin-polarised, light settings): 33 s on 4 vCPUs (Intel Xeon).", "Our DFT code, r²SCAN+rVV10 single point with band energies, 3 runs (18 atoms, spin-polarised): from 19 s (32 k-points, bands at 12 k-points) to 50 s (108 k-points, bands at 56 k-points) on 16 vCPUs (Intel Xeon), summing to 90 s.", "Our DFT code, r²SCAN+rVV10+SOC single point with band energies, 2 runs (18 atoms, 32 k-points): 30 s (with a search for the band edges over many further k-points) and 47 s (bands at 12 k-points) on 16 vCPUs.", "Together these used 2.1 vCPU-hours."]}}